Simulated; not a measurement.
{"formula": "SrLaB12", "space_group": "Fm-3m", "property": "optical response and colour of a metal", "method": {"name": "r²SCAN", "program": "dft", "known_error": "In our tests on 21 metals, its reflectance near 633 nm missed the measured one by 4 percentage points in the median, but by 19 to 28 in copper, TiN and AuAl₂, and in an earlier test by 38 in VN."}, "notes": ["The spectrum is that of independent particles, without local fields or spin–orbit coupling. The free electrons' damping isn't calculated, but taken as 0.1 eV. The transitions between bands are smeared by 0.1 eV, and their lifetimes, which would smooth peaks and dips, are left out.", "A reflectance is a flat surface's at normal incidence, and the colour is that of its mirror reflection in daylight. They and ε are means over polarisations. The film is free-standing and has that mean ε, and the sunlight is AM1.5G. The sphere is far smaller than the wavelength, and a value for a range is a mean over photon energy.", "r²SCAN misplaces the f levels of La, so the transitions from or to them are unreliable.", "The lowest plasmon is taken as the first energy at which ε₁ rises through zero with an ε₂ under 2, or under 5 if that zero is sharp. The strongest peak of energy loss can lie far higher."], "values": {"unscreened_plasma_energy_of_free_electrons_eV": 4.03, "lowest_plasmon_eV": 1.47, "interband_onset_eV": null, "width_of_clear_window_above_plasmon_eV": 0.57, "reflectance_percent": {"450 nm": 29, "550 nm": 27, "633 nm": 18, "650 nm": 16}, "permittivity_at_633_nm": {"ε1": 6.1, "ε2": 0.91}, "interband_ε2": {"0.5 eV": 36, "0.75 eV": 6.6, "1 eV": 2.3, "1.25 eV": 1.1, "1.5 eV": 0.68, "2 eV": 0.83, "3 eV": 7.1, "5 eV": 7.7}, "colour_CIELAB": {"L*": 58, "a*": -8, "b*": -6, "C*": 10}, "sunlight_absorbed_by_an_opaque_piece_percent": 60, "daylight_through_a_10_nm_film_percent": 66, "absorption_of_a_small_sphere_in_water_um2_per_um3": {"400 to 700 nm": 7.4, "700 to 1350 nm": 20}, "mean_interband_ε2_from_800_to_2500_nm": 5.9}, "structure": {"cell": {"a": 8.333}, "sites": [["Sr", "4a", 0, 0, 0], ["La", "4b", 0.5, 0.5, 0.5], ["B", "48g", 0.1007, 0.25, 0.25]], "relaxed_in": "r²SCAN", "starting_structure": "a calculated one from the Alexandria database"}, "ground_state": {"method": "r²SCAN", "program": "dft", "energy_above_hull_meV_per_atom": 0, "magnetic_order": "none"}, "notes_on_the_results": {"notes": ["With the transitions between bands, the lowest plasmon lies at 1.47 eV, where the mean ε₁ rises through zero and ε₂, with the free electrons' part, is 1.2.", "Up to 8 eV, the mean ε₂ of the transitions between bands has local peaks of 38 at 0.5 eV, 7.2 at 3.0 eV, 9.8 at 4.6 eV and 8.2 at 7.5 eV. It is already over 1 at 0.3 eV, the lowest energy that is looked at, so no onset is given. But it falls under 1 higher up. Counting only energies below 5 eV, it stays there longest from 1.30 eV, and that stretch ends at 2.04 eV. It stays under 1 from the plasmon up to 2.04 eV, which is a clear window of 0.57 eV.", "Between 0.5 and 5 eV, a small sphere of it in water absorbs with its most prominent peak at 1.29 eV, where its cross-section for each volume is 76 μm² per μm³ and ε is −3.2 + 1.8i. The sphere's plasmon needs ε₁ near −3.5 and a small ε₂."]}, "run_times": {"this_property": ["r²SCAN single point with independent-particle optics (14 atoms, 432 k-points, 95 bands, k·p interpolation between the k-points): 31 s on 4 vCPUs (AMD EPYC)."]}}